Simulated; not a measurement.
{"formula": "SiC", "crystal": "4H-SiC", "space_group": "P6_3mc", "property": "how much a point defect lowers the lattice thermal conductivity", "of": {"defect": "Zn between the atoms", "charge": 0, "unpaired_electrons": 0, "masses_amu": {"Zn": 65.4}, "1e20_per_cm3_as_percent_of_the_atoms": 0.1}, "series": ["Defects between the atoms in 4H-SiC, at a charge of 0, as scatterers of heat", "Zn between the atoms in 4H-SiC, at each charge, as a scatterer of heat", "Zn between the atoms in different crystals, at a charge of 0, as a scatterer of heat"], "method": {"programs": "VASP 6.6.1 for the forces, phono3py 4.13 for three-phonon scattering and the Boltzmann equation, FourPhonon 1.3 for four-phonon scattering, and our own scripts for the sum over the three lowest branches, isotope scattering (by Tamura's formula), relaxations, force constants and T-matrix", "steps": ["The defect's spin and starting structure were taken from a separate search of ours in VASP, among several structures. ", "It was relaxed in r²SCAN in supercells of 72 and 256 sites, and from r²SCAN's structure in HSE06 and in PBEsol in 72, each at that method's own lattice constants. Since one k-point can distort a defect in the small supercell, r²SCAN relaxed it there with 3 symmetric ones, and the force that one alone then leaves was taken out of the other two methods' relaxations. Its distances and stretching constants are given for the large supercell in r²SCAN, and for the small one in the other two.", "In each of those, force constants were calculated for the guest and its first neighbours, and for any far-moved or spin-bearing atoms and their neighbours, by moves of ±0.02 Å, with symmetry used for equivalent atoms. In r²SCAN's small supercell that was done for the nearest 14 atoms, out to about the second neighbours, and every method takes the outer ones' part from there. HSE06 and PBEsol take the change from the small supercell to the large one from r²SCAN. Further out, to about 8 Å, the change in the force constants comes from the defect's strain and the pure crystal's third-order constants.", "Each phonon's rate of scattering is the T-matrix's, which holds to all orders for one defect in an endless crystal (after Mingo and others, 2010). It's averaged over the defect's orientations, multiplied by the concentration, and added to the phonon's other rates. A rate that is given for a frequency is a weighted mean over the phonons within about 12% of it, each scaled to it as the fourth power (or within about 20% and as the square, for the pure crystal's). So near a sharp resonance it can be far from the rate at that very frequency. Mass and bonds interfere, so their separate parts don't add up to the whole. A resonance here is a frequency at which one scattering channel's phase shift rises through an odd multiple of π/2, where that channel scatters as strongly as it can. It may be sharp or very broad, and is counted only if the shift goes on by at least 0.1π before it falls back. The shifts are found with the crystal's spectrum smoothed over about 0.2% of its highest frequency, so a resonance that needs a sharper feature of that spectrum, such as a flat band's edge, isn't counted. In 200 tests on coarser grids of frequencies and wavevectors, 96% gave the same result within 3%. In the others the lowest resonance moved by up to 60%, or was found on only one grid.", "The pure crystal was relaxed in each method, at 0 K and with no thermal expansion. HSE06's was relaxed in r²SCAN with the hybrid's change in the forces and stress added, as found in a supercell of 72 atoms.", "Its harmonic force constants come from moving each atom by ±0.02 Å, in r²SCAN in a supercell of 256 atoms. HSE06's and PBEsol's are those, plus the method's own difference from r²SCAN in 72 atoms. Each supercell has one k-point, away from Γ, and a cutoff of 420 eV. The dipoles' long-range part has VASP's Born charges in PBEsol, and the electronic permittivity in r²SCAN from our DFT code. It's multiplied by 1.02 in HSE06 and 0.92 in PBEsol, as fitted to their distant force constants.", "Its third- and fourth-order constants were fitted to the forces in small, randomly shaken supercells, in r²SCAN and in PBEsol. HSE06 has no fit of its own. It takes r²SCAN's, with the third order multiplied by 1.03, the ratio of the two methods' cubic forces in one shaken supercell.", "The conductivity is the lattice's alone, with three-phonon, four-phonon and natural isotope scattering, and is a mean over directions unless one is named. Relaxation times were summed over a mesh of 3,703 wavevectors, except in the three lowest branches, which our own script summed over 6,000 distinct ones that crowd towards Γ. There the three- and four-phonon rates are interpolated, with the three-phonon ones near Γ calculated on meshes two and four times as fine. For longer waves than were calculated, both are taken to fall as the square of the frequency. What the full solution of the Boltzmann equation adds to the relaxation times' result was taken from a mesh of 1,125 wavevectors, and the tunnelling between branches was added."], "known_error": "This method missed our pass mark against measurements at 300 K. For 11 impurities that give few free carriers, r²SCAN's added thermal resistivity is typically off by a factor of 1.6, either way, where the mark was 1.5. The worst three are off by 2.5 to 3, and the conductivity itself typically by 22%. Of 21 pairs of their samples that differ clearly, 15 are in the right order. A twelfth impurity gave no result. No interstitial is in that check. The change in the force constants is cut off beyond the nearest atoms, in every method alike. Against r²SCAN's own forces for a frozen sound wave, on ten dopants, that put the bonds' part of the scattering off by about 10% in the middle of the acoustic band, and by a typical factor of 1.5 (2.7 at worst) at the lowest frequencies tested, either way. Against published calculations of 12 defects, r²SCAN's added resistivity is within 40% for nine. For three shallow dopants it's about two to four times smaller than theirs, which we haven't explained."}, "structure": {"host": {"sites_in_r²SCAN": [["Si", "2a", 0.0, 0.0, 0.0], ["Si", "2b", 0.3333, 0.6667, 0.25], ["C", "2a", 0.0, 0.0, 0.1874], ["C", "2b", 0.3333, 0.6667, 0.4381]], "starting_structure": "a calculated one from the Alexandria database"}, "the_guest's_place_in_r²SCAN_as_fractions_of_the_cell": [0.926, 0.856, 0.889], "nearby_atoms_in_r²SCAN_in_Å_from_the_guest_with_x_along_a_and_y_in_the_plane_of_a_and_b": [["Zn", 0.0, 0.0, 0.0], ["C", 0.0, -1.83, 0.32], ["C", 0.01, 0.34, -2.05], ["Si", 0.0, 1.31, 1.64], ["C", -1.59, 1.31, 0.47], ["C", 1.59, 1.31, 0.47], ["Si", 0.01, -1.67, -1.53], ["Si", -1.58, 1.3, -1.45], ["Si", 1.59, 1.3, -1.45], ["Si", -1.55, -2.36, 1.1], ["Si", 1.55, -2.36, 1.1], ["C", 0.0, 0.41, 3.2], ["Si", -3.07, 0.37, 1.13], ["Si", 3.08, 0.37, 1.13]]}, "notes": {"on all the methods": ["These values are for this defect alone, spread at random, with no clusters or precipitates. The higher concentrations may be far more than the crystal can dissolve.", "Spin–orbit coupling is left out.", "In r²SCAN, the added resistivity at 1e20 per cm³ changes by 3.9% without the finest mesh of wavevectors, by relaxation times, and by 0.29% if the second neighbours' own force constants come from the strain alone.", "In the small supercell, one k-point leaves a force of up to 0.15 eV/Å in r²SCAN on the structure that was relaxed with several. So the defect feels its periodic images strongly there, and the other methods' differences from r²SCAN are less sure.", "The pure crystal's own force constants and scattering rates were calculated once beforehand, in 392 core-hours, which the runs below leave out."]}, "run_times": ["r²SCAN relaxation in VASP, 3 runs (73 to 257 atoms): 540 to 2,847 s each on 32 vCPUs (Intel Xeon).", "r²SCAN relaxation in VASP (73 atoms): 237 s on 16 vCPUs (AMD EPYC).", "r²SCAN force constants in VASP (73 atoms): 2,197 s on 16 vCPUs (AMD EPYC).", "the change in the force constants, and the supercell's stability, 4 runs: 2 s each on 4 vCPUs (AMD EPYC, Intel Xeon).", "r²SCAN force constants in VASP, 9 runs (257 atoms): 1,654 to 2,800 s each on 32 vCPUs (AMD EPYC, Intel Xeon).", "the T-matrix, and the Boltzmann equation in phono3py, 3 runs: 224 to 369 s each on 16 vCPUs (AMD EPYC, Intel Xeon).", "the scattering's phase shifts, for any resonances, 3 runs: 76 to 122 s each on 16 vCPUs (AMD EPYC).", "HSE06 relaxation in VASP (73 atoms): 429 s on 16 vCPUs (AMD EPYC).", "HSE06 force constants in VASP, 2 runs (73 atoms): 2,157 to 2,421 s each on 16 vCPUs (Intel Xeon).", "PBEsol relaxation in VASP (73 atoms): 85 s on 16 vCPUs (AMD EPYC).", "PBEsol force constants in VASP (73 atoms): 792 s on 16 vCPUs (Intel Xeon)."]}